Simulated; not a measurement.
{"material": "amorphous SiO₂/largely crystalline HfO₂ with an oxide layer of 75% Ho and 25% Ce", "family": "dipole layers between amorphous silica and largely crystalline hafnia", "design": {"dopant": "Ho", "codopant": "Ce", "share": 25}, "added_cations_1e14_per_cm2": {"Ce": 1.81, "Ho": 5.44}, "method": "Learned potentials made this structure. NEP89 quenched the two films, and PET-MAD relaxed them, and then, with every mass set to 25 u, melted the middle of the stack at 5000 K, held it at 3200 K for 4.5 ps, cooled it to 1400 K in 9 ps and then to 100 K, and relaxed it. r²SCAN in our DFT code at 500 eV (PAW, Γ point, dipole correction) then relaxed it for up to 12 steps, towards 0.12 eV/Å. Atoms tagged 0 stayed where the potentials put them, and those tagged 2 moved as one body. The undoped stacks' and crystalline oxides' values were calculated beforehand in our DFT code, with the same PAW files. A threshold shift is the vacuum step of a blank, which is the same stack with a layer of HfO₂, less this stack's. The learned potential is poor for open 4f shells, so it melted Y in place of Ho, and only the DFT relaxation tells the two apart. There Ho is trivalent, with its 4f electrons held in the core, so their levels are left out of the gap.", "check_against_measurements": "This method missed its check: for six elements, differences between mean shifts were 0.32 V off, where 0.25 was allowed and predicting no change gives 0.44. That supports a large change's direction, and not its size. The other quantities are unchecked. No measured shift was compared for Ce. No measured shift was compared for Ho.", "limits": "There is no silicon channel, gate metal or fixed charge, and the layer was put at the interface by hand. The potentials have no explicit long-range electrostatics. PET-MAD's energies favour large dipoles more than r²SCAN's do, so it probably exaggerates differences between layers. The slab's free faces can set its gap. The melt's height is fixed by an assumed volume for each oxide, which the added thickness mostly repeats.", "note": "This is one small glass. Its step scatters from glass to glass by 0.6 to 1.2 V, depending on the layer, so only the mean of many is a prediction. A state's shares are as our DFT code divides it among the atoms, and another division would give other shares.", "caution": "Some of these results are doubtful; see the notes after them.", "zero_of_the_shifts": "The blank only adds HfO₂ to HfO₂, which should shift nothing, yet its vacuum step lies 0.26 ± 0.05 V from that of the stack with no layer, for an unknown cause. So the zero of these shifts is unsure by about that much, and those from the blank were mostly more negative than the measured ones.", "threshold_shift_of_all_cells_V": {"mean": -0.411, "standard_error": 0.067, "cells": 126, "mean_from_the_stack_with_no_layer": -0.133}, "r2SCAN": {"vacuum_step_hafnia_less_silica_eV": -1.384, "slab_gap_eV": 2.14, "highest_filled_state_shares": {"O": 0.94, "Si": 0.0, "Hf": 0.02, "Ho": 0.02, "Ce": 0.02}, "lowest_empty_state_shares": {"O": 0.03, "Si": 0.0, "Hf": 0.0, "Ho": 0.0, "Ce": 0.96}, "threshold_shift_V": 0.088, "largest_force_left_eV_per_angstrom": 0.062, "dopants": {"Ce": {"effective_coordination_number": 4.18, "oxygen_bond_angstrom": 2.166, "share_of_its_oxygens_on_Si": 0.4, "share_of_its_oxygens_on_Hf": 0.4}, "Ho": {"effective_coordination_number": 5.32, "oxygen_bond_angstrom": 2.233, "share_of_its_oxygens_on_Si": 0.42, "share_of_its_oxygens_on_Hf": 0.58}}, "Si_O_Si_bridges": 42, "oxygens_on_one_Si": 12, "O_O_bonds": 0}, "structure_from_the_learned_potentials": {"cell_angstrom": [10.5, 10.5, 29.0], "elements": "O O Si O O O O Si O O O Si O O O Si O Si Si O O O O O O O Si O Si Si O O O Si O O Si O Si O Si O O O O Si O O Si O Si O O O O Si O O Si O O Si Si O O Si Si O Si Si O O O O Hf O O O O O O O O O Hf Hf O Hf Hf O O Hf O Hf O O O Hf O Hf Hf O O O O O O Hf Hf O O O Hf Hf O O Hf O Hf O O Hf O O O Hf O O O O Hf Hf O Hf O O O Hf O O O O Hf Hf Ho O O O O Ho Ce O O O O Ho O Ce Ho O Ho O O Ho O", "tags": "100010011000011001001011001001101010111110011001111100111000010011110011221211122212221211122112112121212221221112121211222212211112221121112121111111111111111111111", "positions_angstrom": [[6.242, 9.21, 9.742], [10.329, 9.98, 5.354], [3.38, 1.358, 6.057], [6.757, 5.049, 8.25], [0.987, 9.119, 9.655], [6.169, 8.656, 5.553], [4.841, 9.188, 7.736], [2.344, 8.714, 10.514], [3.844, 5.641, 12.54], [3.032, 5.545, 5.128], [8.821, 7.913, 5.429], [7.364, 7.682, 6.097], [7.902, 3.769, 6.282], [7.887, 7.731, 10.652], [3.137, 2.294, 10.274], [0.332, 0.782, 6.172], [10.494, 8.426, 7.462], [4.154, 2.126, 9.048], [10.331, 9.633, 8.551], [9.469, 2.91, 8.278], [9.115, 4.281, 10.587], [4.723, 3.605, 8.878], [5.31, 5.744, 10.279], [5.268, 0.988, 9.334], [10.488, 4.592, 6.573], [1.016, 7.548, 5.163], [10.188, 3.599, 9.588], [3.54, 8.05, 5.791], [9.413, 3.357, 6.717], [4.415, 6.546, 11.368], [9.6, 4.492, 13.867], [0.295, 0.471, 7.775], [0.516, 2.505, 10.438], [10.304, 8.426, 5.832], [5.588, 7.512, 12.114], [1.853, 0.997, 5.736], [2.111, 10.154, 12.985], [7.178, 8.981, 13.338], [4.237, 1.091, 16.478], [3.026, 0.012, 16.652], [1.89, 2.236, 11.266], [9.912, 2.078, 5.85], [6.963, 6.157, 5.793], [6.702, 3.441, 10.465], [0.778, 4.692, 9.043], [3.625, 4.202, 5.894], [1.872, 6.428, 7.294], [3.22, 7.304, 10.51], [7.607, 8.527, 9.223], [3.519, 9.735, 9.984], [5.907, 4.479, 9.505], [1.716, 0.754, 11.837], [3.558, 1.579, 7.664], [3.666, 2.724, 5.205], [3.083, 1.863, 20.052], [4.912, 9.91, 9.184], [1.936, 8.798, 12.088], [4.324, 0.111, 5.59], [2.386, 6.914, 5.81], [5.187, 4.408, 6.262], [7.48, 7.823, 7.696], [7.226, 7.809, 12.168], [4.714, 9.126, 6.134], [2.556, 3.998, 7.118], [1.004, 10.47, 14.117], [8.258, 5.355, 13.71], [7.933, 3.584, 11.513], [1.98, 3.169, 12.584], [6.7, 4.818, 6.639], [1.29, 4.928, 7.53], [8.33, 6.847, 12.98], [8.82, 9.626, 9.106], [6.382, 5.801, 23.807], [1.132, 8.555, 22.047], [4.544, 3.158, 19.601], [1.124, 5.827, 21.855], [2.969, 7.176, 19.425], [0.968, 2.746, 15.567], [5.986, 4.564, 20.139], [4.636, 8.557, 22.035], [4.635, 0.582, 21.85], [6.383, 0.551, 23.803], [7.731, 5.838, 15.183], [2.88, 5.802, 23.801], [9.885, 9.675, 22.344], [8.131, 1.838, 23.44], [3.611, 2.4, 15.757], [8.131, 7.086, 23.437], [1.169, 0.96, 19.778], [1.035, 10.076, 18.24], [2.943, 7.866, 16.292], [4.632, 1.839, 23.434], [4.631, 3.305, 22.044], [2.333, 3.509, 16.902], [5.476, 4.239, 15.105], [9.882, 8.239, 23.872], [1.105, 5.005, 17.831], [8.301, 6.117, 19.716], [6.38, 8.242, 23.859], [4.715, 6.15, 19.681], [4.632, 7.092, 23.428], [9.589, 9.526, 16.475], [6.38, 2.992, 23.868], [1.224, 2.207, 18.077], [1.128, 3.302, 22.044], [9.879, 5.798, 23.807], [8.138, 8.552, 22.047], [7.987, 0.968, 19.763], [9.878, 4.421, 22.337], [9.879, 2.99, 23.865], [6.396, 9.827, 20.218], [9.971, 4.736, 20.132], [9.822, 8.825, 18.518], [2.879, 4.423, 22.337], [9.231, 1.41, 15.149], [2.886, 8.241, 23.858], [2.717, 8.82, 18.042], [9.886, 0.549, 23.816], [1.471, 6.541, 16.23], [3.044, 4.685, 20.231], [2.88, 2.991, 23.864], [2.885, 9.674, 22.333], [8.138, 0.576, 21.859], [4.633, 5.826, 21.852], [5.461, 6.637, 17.8], [1.13, 1.838, 23.436], [2.887, 0.55, 23.801], [6.744, 8.767, 16.212], [4.173, 4.223, 17.943], [8.074, 2.006, 17.937], [4.644, 0.279, 19.751], [6.382, 4.423, 22.338], [8.129, 3.298, 22.044], [1.129, 7.088, 23.436], [9.835, 1.944, 19.934], [3.62, 10.147, 13.551], [8.13, 5.826, 21.855], [1.175, 6.077, 19.659], [6.112, 1.864, 20.023], [2.804, 9.863, 20.125], [1.128, 0.58, 21.855], [9.874, 9.962, 20.201], [6.389, 9.674, 22.333], [6.538, 8.421, 18.302], [0.771, 0.528, 16.159], [7.289, 4.567, 12.664], [7.973, 9.975, 18.375], [5.533, 0.561, 15.649], [4.696, 1.519, 18.007], [9.747, 3.412, 18.328], [6.297, 4.867, 16.727], [6.495, 7.169, 20.004], [10.005, 7.246, 19.97], [8.346, 7.428, 18.072], [8.043, 4.821, 18.207], [5.21, 9.15, 14.509], [0.948, 7.549, 17.996], [10.266, 2.454, 13.668], [8.622, 7.969, 15.139], [2.52, 4.985, 15.495], [7.723, 0.521, 16.384], [4.686, 9.268, 18.347], [0.044, 7.068, 15.135], [3.613, 4.052, 13.869], [8.569, 2.309, 12.25]]}, "structure_after_r2SCAN": {"cell_angstrom": [10.5, 10.5, 29.0], "elements": "O O Si O O O O Si O O O Si O O O Si O Si Si O O O O O O O Si O Si Si O O O Si O O Si O Si O Si O O O O Si O O Si O Si O O O O Si O O Si O O Si Si O O Si Si O Si Si O O O O Hf O O O O O O O O O Hf Hf O Hf Hf O O Hf O Hf O O O Hf O Hf Hf O O O O O O Hf Hf O O O Hf Hf O O Hf O Hf O O Hf O O O Hf O O O O Hf Hf O Hf O O O Hf O O O O Hf Hf Ho O O O O Ho Ce O O O O Ho O Ce Ho O Ho O O Ho O", "tags": "100010011000011001001011001001101010111110011001111100111000010011110011221211122212221211122112112121212221221112121211222212211112221121112121111111111111111111111", "positions_angstrom": [[6.262, 9.215, 9.744], [10.329, 9.98, 5.354], [3.38, 1.358, 6.057], [6.757, 5.049, 8.25], [1.004, 9.099, 9.613], [6.169, 8.656, 5.553], [4.841, 9.188, 7.736], [2.349, 8.662, 10.455], [3.775, 5.623, 12.475], [3.032, 5.545, 5.128], [8.821, 7.913, 5.429], [7.364, 7.682, 6.097], [7.902, 3.769, 6.282], [7.859, 7.635, 10.564], [3.141, 2.272, 10.236], [0.332, 0.782, 6.172], [10.494, 8.426, 7.462], [4.176, 2.12, 9.032], [10.331, 9.633, 8.551], [9.469, 2.91, 8.278], [9.115, 4.26, 10.582], [4.723, 3.605, 8.878], [5.348, 5.707, 10.302], [5.28, 0.977, 9.324], [10.488, 4.592, 6.573], [1.016, 7.548, 5.163], [10.187, 3.598, 9.572], [3.54, 8.05, 5.791], [9.413, 3.357, 6.717], [4.375, 6.51, 11.314], [9.53, 4.384, 13.662], [0.295, 0.471, 7.775], [0.488, 2.46, 10.381], [10.304, 8.426, 5.832], [5.519, 7.521, 12.072], [1.853, 0.997, 5.736], [2.049, 10.096, 12.848], [7.199, 8.952, 13.185], [4.063, 0.973, 16.19], [2.826, -0.071, 16.395], [1.865, 2.135, 11.166], [9.912, 2.078, 5.85], [6.963, 6.157, 5.793], [6.72, 3.349, 10.328], [0.783, 4.689, 9.045], [3.625, 4.202, 5.894], [1.872, 6.428, 7.294], [3.219, 7.25, 10.404], [7.611, 8.519, 9.197], [3.545, 9.695, 9.997], [5.916, 4.461, 9.484], [1.68, 0.622, 11.628], [3.558, 1.579, 7.664], [3.666, 2.724, 5.205], [2.876, 1.746, 19.749], [4.924, 9.9, 9.186], [1.916, 8.689, 12.025], [4.324, 0.111, 5.59], [2.386, 6.914, 5.81], [5.187, 4.408, 6.262], [7.48, 7.823, 7.696], [7.185, 7.751, 12.059], [4.714, 9.126, 6.134], [2.556, 3.998, 7.118], [0.91, 10.445, 13.926], [8.172, 5.224, 13.575], [7.907, 3.486, 11.407], [1.938, 3.014, 12.512], [6.7, 4.818, 6.639], [1.29, 4.928, 7.53], [8.199, 6.728, 12.875], [8.827, 9.617, 9.122], [6.166, 5.694, 23.484], [0.916, 8.448, 21.724], [4.362, 3.018, 19.34], [0.907, 5.721, 21.532], [2.771, 7.055, 19.106], [0.818, 2.649, 15.337], [5.794, 4.446, 19.834], [4.42, 8.45, 21.712], [4.418, 0.475, 21.527], [6.166, 0.444, 23.48], [7.626, 5.67, 15.044], [2.663, 5.696, 23.478], [9.668, 9.568, 22.021], [7.914, 1.731, 23.117], [3.458, 2.303, 15.49], [7.915, 6.98, 23.114], [0.981, 0.848, 19.473], [0.824, 9.954, 17.95], [2.73, 7.754, 15.983], [4.416, 1.733, 23.111], [4.414, 3.199, 21.722], [2.174, 3.403, 16.66], [5.43, 4.024, 14.811], [9.666, 8.133, 23.549], [0.908, 4.88, 17.537], [8.104, 6.0, 19.399], [6.164, 8.136, 23.536], [4.508, 6.013, 19.336], [4.415, 6.985, 23.106], [9.397, 9.428, 16.194], [6.163, 2.885, 23.545], [1.027, 2.088, 17.795], [0.912, 3.196, 21.721], [9.663, 5.691, 23.484], [7.922, 8.445, 21.724], [7.787, 0.846, 19.449], [9.661, 4.315, 22.014], [9.662, 2.883, 23.542], [6.191, 9.71, 19.903], [9.768, 4.616, 19.813], [9.621, 8.706, 18.22], [2.662, 4.316, 22.014], [9.108, 1.324, 14.97], [2.669, 8.135, 23.535], [2.512, 8.706, 17.715], [9.669, 0.443, 23.493], [1.284, 6.412, 15.943], [2.818, 4.572, 19.917], [2.663, 2.884, 23.541], [2.669, 9.568, 22.01], [7.921, 0.469, 21.536], [4.417, 5.72, 21.528], [5.285, 6.482, 17.463], [0.914, 1.732, 23.113], [2.67, 0.444, 23.478], [6.533, 8.633, 15.911], [4.011, 4.11, 17.687], [7.886, 1.894, 17.627], [4.444, 0.14, 19.437], [6.166, 4.317, 22.016], [7.912, 3.192, 21.721], [0.912, 6.982, 23.113], [9.634, 1.831, 19.624], [3.553, 10.161, 13.395], [7.913, 5.72, 21.532], [0.982, 5.962, 19.353], [5.924, 1.739, 19.735], [2.594, 9.751, 19.808], [0.911, 0.473, 21.532], [9.636, 9.848, 19.889], [6.172, 9.568, 22.01], [6.328, 8.288, 17.976], [0.564, 0.464, 15.944], [7.202, 4.425, 12.549], [7.753, 9.851, 18.06], [5.386, 0.445, 15.4], [4.517, 1.402, 17.723], [9.567, 3.277, 18.039], [6.14, 4.666, 16.489], [6.289, 7.044, 19.671], [9.794, 7.131, 19.663], [8.156, 7.306, 17.729], [7.883, 4.692, 17.91], [5.163, 9.077, 14.188], [0.75, 7.427, 17.695], [10.181, 2.331, 13.459], [8.445, 7.819, 14.991], [2.402, 4.868, 15.261], [7.568, 0.398, 16.098], [4.481, 9.122, 18.046], [-0.143, 6.937, 14.866], [3.533, 3.948, 13.703], [8.493, 2.156, 12.062]]}, "notes_on_the_results": {"known_limit": "Where our DFT code holds a lanthanide's 4f shell in the core, it uses pslibrary's PAW files with an added f projector. That projector was set by agreement with VASP, so a repeat in VASP isn't wholly independent. "}, "run_times": ["melt and quench of 2 cells with the learned potential PET-MAD, 64 runs (165 atoms): 2,097 to 5,542 s each on 4 vCPUs (AMD EPYC, Intel Xeon).", "r²SCAN relaxation in our DFT code, 128 runs (165 atoms): 341 to 6,477 s each on 16 vCPUs (AMD EPYC, Intel Xeon).", "HSE06 single point in our DFT code, 4 runs (165 atoms): 601 to 777 s each on 16 vCPUs (AMD EPYC)."]}